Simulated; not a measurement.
{"formula": "PtCu2Sn8", "space_group": "C2/m", "property": "relaxed structure and formation energy", "method": {"name": "r²SCAN", "program": "dft", "known_error": "On alloys and other crystals with few anions or none in our tests, it missed measured formation enthalpies by 0.05 eV per atom and volumes by 1.5% on average. Its competing phases and elements may have used any of our builds. Put on one zero, their energies agreed within 0.13 meV per atom in nine of ten, but about one magnetic run in fifty ended in another state."}, "notes": ["A learned potential took the relaxation's first steps, and DFT finished it. No distortion of lower symmetry was looked for, except any that an order of spins or orbitals brings, so the crystal may be unstable against one.", "The values with spin–orbit coupling rest on a further run, with no atom moved. All the others leave it out.", "The hull is built from a list of measured and predicted phases of these elements, in the same method. Most of those were relaxed by a learned potential and then loosely by DFT, which in a few left the potential's cell as it was.", "In our tests the cohesive energies of 22 transition metals missed by 0.4 eV per atom on average, and a compound carries its elements' errors in proportion.", "The states at the Fermi level are averaged over about 0.1 eV.", "A label such as Sn1 counts that element's sites, in the structure's order.", "The formation energy is relative to fcc Pt, fcc Cu and grey Sn.", "Our list of phases has no other structure of this formula, so none was compared.", "r²SCAN puts grey tin, the reference for Sn, about 0.1 eV per atom too far below white tin, the metal (against the real difference in Mehl et al., arXiv:2010.07168). So a metal's formation energy can be about 0.1 eV too high for each Sn atom, as our fit to measured intermetallics also finds, with a wide scatter. That changes its energy above the hull only where elemental Sn is a competing phase."], "structure": {"cell": {"a": 10.209, "b": 8.325, "c": 6.386, "beta": 100.37}, "sites": [["Pt", "2a", 0, 0, 0], ["Cu", "4i", 0.1116, 0, 0.4419], ["Sn", "4i", 0.2637, 0, 0.1404], ["Sn", "4i", 0.3374, 0, 0.7014], ["Sn", "8j", 0.0478, 0.2393, 0.7384]], "relaxed_in": "r²SCAN", "before_relaxation": {"source": "a calculated one from the Alexandria database", "space_group": "C2/m", "cell": {"a": 10.306, "b": 8.523, "c": 6.381, "beta": 100.16}, "sites": [["Pt", "2a", 0, 0, 0], ["Cu", "4i", 0.113, 0, 0.4424], ["Sn", "4i", 0.2638, 0, 0.1386], ["Sn", "4i", 0.3446, 0, 0.6947], ["Sn", "8j", 0.0558, 0.234, 0.7396]]}}, "values": {"formation_energy_eV_per_atom": 0.003, "energy_above_hull_meV_per_atom": 123, "cohesive_energy_eV_per_atom": 3.59, "band_gap_eV": 0.0, "states_at_fermi_level_per_eV_per_atom": 0.31, "unenhanced_sommerfeld_coefficient_mJ_per_K2_per_mol_of_atoms": 0.72, "density_g_per_cm3": 7.91, "volume_Å3_per_atom": 24.27, "magnetic_order": "none", "formation_energy_with_spin_orbit_eV_per_atom": 0.01, "band_gap_with_spin_orbit_eV": 0.0, "states_at_fermi_level_with_spin_orbit_per_eV_per_atom": 0.3, "dimensions_of_bonding": 3, "is_polar": false, "nearest_neighbours_Å": {"Cu–Cu": 2.52, "Cu–Sn": 2.58, "Pt–Sn": 2.68}, "neighbours": {"Pt": "6 Sn (2 at 2.68 and 4 at 2.70 Å) and 2 Cu at 2.85 Å", "Cu": "1 Cu at 2.52 Å, 6 Sn at 2.58 to 2.90 Å and 1 Pt at 2.85 Å", "Sn1": "1 Pt at 2.68 Å, 1 Cu at 2.68 Å and 3 Sn (2 at 2.91 and 1 at 3.03 Å)", "Sn2": "1 Cu at 2.58 Å and 3 Sn at 3.03 Å", "Sn3": "2 Cu at 2.70 and 2.90 Å, 1 Pt at 2.70 Å and 3 Sn (1 at 2.91 and 2 at 3.03 Å)"}, "lowest_mixture_of_other_formulas": [{"formula": "Sn", "share_of_atoms": 0.545}, {"formula": "PtSn2", "space_group": "Fm-3m", "share_of_atoms": 0.273, "formation_energy_eV_per_atom": -0.438, "structure_is_from": "the Materials Project"}, {"formula": "Cu", "share_of_atoms": 0.182}], "energy_above_that_mixture_meV_per_atom": 123}, "notes_on_the_results": {"notes": ["No moments survive from a start with parallel spins."]}, "run_times": {"relaxation_and_ground_state": ["The learned potential PET-MAD, first guess at the structure, which DFT may not use (11 atoms): 14 s on 4 vCPUs (AMD EPYC).", "r²SCAN single point, 2 runs (11 atoms): 25 s (147 k-points, light settings) and 35 s (48 k-points, spin-polarised) on 4 vCPUs (Intel Xeon).", "r²SCAN single point, 2 runs (11 atoms): 15 s (147 k-points, spin-polarised, light settings) and 27 s (384 k-points) on 16 vCPUs (Intel Xeon).", "r²SCAN relaxation, 2 runs (11 atoms): 36 s (144 k-points, 6 steps) and 37 s (384 k-points, 5 steps) on 16 vCPUs (Intel Xeon).", "r²SCAN single point with band energies (11 atoms, 180 k-points, bands at 242 k-points): 22 s on 16 vCPUs (Intel Xeon).", "r²SCAN single point with density of states (11 atoms, 75 k-points, 600-point k-mesh for the density of states): 18 s on 16 vCPUs (Intel Xeon).", "r²SCAN+SOC single point with density of states (11 atoms, 75 k-points, 600-point k-mesh for the density of states): 91 s on 16 vCPUs (Intel Xeon).", "Together these used 71 vCPU-minutes."]}}